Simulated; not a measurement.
{"material": "amorphous In₄₀Sn₃₁Si₂₉ oxide", "family": "amorphous oxide semiconductors", "design": {"base": "Sn", "second": "In", "second_percent": 40, "third": "Si", "third_percent": 29, "fourth": null, "fourth_percent": 0}, "nominal_atomic_percent": {"In": 14.29, "O": 64.29, "Si": 10.36, "Sn": 11.07}, "method": "One cell of this glass, which learned potentials quenched from the melt and DFT then relaxed. One cell's values scatter about the glass's. Springs kept the hot anions from pairing. So fast a quench leaves more disorder than a real glass has, and the composition may really crystallise or unmix. VASP then calculated the cells in r²SCAN+rVV10 at one k-point, without spin. A cell counts as relaxed if no force is over 0.15 eV/Å. A learned potential proposes how the ions follow a strain or a field, and directions in which it slides are pinned. That can leave one cell's modulus a fifth too high. The moduli are Voigt's averages, an upper bound. Neighbours are counted within 1.32 times the cation's usual distance to its three nearest anions, and their means are over the cations. The mean bond length averages each kind of bond's median. The formation energy is from the elements' crystals and molecules, whose runs had their own cutoff and k-meshes, with no correction. The electrons' responses are plain r²SCAN's. ε∞ is from our DFT code, by perturbation theory on a 3×3×3 mesh, with the cells as VASP had relaxed them. The ions' part of κ is VASP's, with Born charges from a finite field at one k-point. The spectrum is VASP's, of independent electrons on a 3×3×3 mesh, with the empty bands raised by HSE06's shift. Tauc's line is fitted where α is 30,000 to 200,000 per cm, and no gap is given where it ends well below the cells' lowest transitions. The index is at 633 nm, from our DFT code's ε∞, with that spectrum's dispersion.", "check_against_measurements": {"summary": "Against measurements on dense films and bulk glasses of oxides and oxynitrides, this method's mean error, and its root-mean-square error in a change, were: density 1% low and 5% (45 cases); Young's modulus 18% low and 21% (29 cases); index 1% high and 3% (34 cases); dielectric constant κ 3% low and 37% (76 cases); Tauc gap 13% low and 23% (31 cases, and 1 with no value). Over amorphous materials of all sorts, they were 1% high and 2% for 50 bond lengths, and 1% high and 13% for 53 coordination numbers. No formation energy or thermal conductivity was compared. Those cases had ε∞ from VASP's finite field at one k-point, so the index and κ with our DFT code's ε∞ haven't been compared with measurements.", "properties": {"density": {"bar": "met", "least_change_taken_as_resolved": "12%"}, "Young's modulus": {"bar": "missed, with an error in a change of 21% (23% among films), against a bar of 11% and 64% for predicting no change", "least_change_taken_as_resolved": "26%"}, "refractive index": {"bar": "missed, with an error in a change of 4.1% among films, against a bar of 3.5% and 19% for predicting no change", "least_change_taken_as_resolved": "7%"}, "dielectric constant κ": {"bar": "missed, with an error in a change of 37% (45% among films), against a bar of 15% and 90% for predicting no change", "least_change_taken_as_resolved": "57%"}, "mean bond length": {"bar": "missed, with an error in a change of 2.7% among films, against a bar of 2% and 22% for predicting no change", "least_change_taken_as_resolved": "4%"}, "mean coordination number": {"bar": "missed, with an error in a change of 13% (15% among films), against a bar of 10% and 69% for predicting no change", "least_change_taken_as_resolved": "17%"}}}, "atoms_in_the_cell": {"In": 14, "O": 63, "Si": 10, "Sn": 11}, "density_g_per_cm3": 5.681, "youngs_modulus_gpa": 137.024, "mean_coordination": 5.286, "mean_bond_length_angstrom": 2.018, "formation_energy_ev_per_atom": -2.148, "static_dielectric_constant": 11.631, "refractive_index": 1.96, "tauc_gap_ev": 2.986, "bulk_modulus_gpa": 107.532, "shear_modulus_gpa": 53.208, "electronic_dielectric_constant": 3.713, "hse06_gap_between_levels_at_gamma_ev": 2.866, "failures": [], "structure_from_the_learned_potential": {"cubic_cell_side_angstrom": 10.714, "positions_angstrom": {"In": [[1.807, 5.105, 1.003], [1.721, 1.983, 6.123], [0.496, 9.693, 7.208], [0.764, 5.888, 5.986], [3.318, 4.446, 7.157], [0.645, 0.17, 0.284], [8.652, 9.717, 1.947], [3.064, 8.744, 10.446], [7.039, 9.586, 5.297], [7.262, 2.889, 3.517], [6.234, 6.079, 4.995], [9.665, 2.919, 1.273], [6.747, 7.457, 10.294], [6.776, 4.519, 7.837]], "O": [[9.592, 8.125, 2.974], [8.942, 8.545, 5.733], [7.966, 8.675, 8.846], [0.679, 8.105, 5.808], [4.79, 4.061, 0.854], [10.537, 5.666, 1.538], [4.832, 8.044, 9.3], [3.215, 10.215, 4.085], [9.495, 9.808, 0.038], [7.411, 0.363, 10.008], [9.437, 4.295, 10.327], [0.362, 9.697, 4.005], [3.726, 2.688, 6.132], [1.949, 0.604, 1.989], [9.534, 0.002, 8.277], [5.421, 0.759, 1.15], [3.889, 9.048, 1.735], [7.845, 5.547, 6.214], [4.413, 1.097, 8.279], [1.154, 3.945, 6.909], [3.579, 2.267, 2.995], [9.995, 0.918, 2.083], [3.425, 8.286, 6.059], [8.167, 6.31, 0.91], [3.366, 5.338, 2.525], [6.389, 7.894, 6.508], [10.108, 6.993, 10.031], [1.455, 8.678, 8.747], [6.794, 2.851, 6.75], [1.127, 1.983, 4.092], [8.83, 2.274, 4.831], [4.888, 10.375, 5.995], [5.828, 9.709, 3.578], [6.903, 8.848, 1.112], [6.177, 2.552, 10.031], [10.595, 1.95, 10.34], [1.947, 7.406, 3.35], [2.581, 0.042, 9.962], [7.196, 7.141, 3.518], [9.224, 3.138, 7.879], [5.871, 1.619, 4.368], [5.055, 5.602, 6.658], [1.231, 9.008, 0.943], [7.392, 6.16, 8.829], [5.417, 6.48, 1.283], [2.44, 6.739, 10.621], [2.666, 6.343, 7.732], [10.275, 6.397, 7.605], [8.357, 10.476, 3.865], [2.583, 5.452, 5.049], [10.5, 0.801, 6.119], [1.268, 3.238, 1.808], [4.554, 7.039, 3.965], [7.634, 2.047, 1.482], [1.335, 4.696, 9.625], [2.269, 10.645, 6.473], [8.739, 4.173, 2.805], [4.793, 4.304, 8.828], [3.391, 2.517, 10.186], [5.866, 4.598, 3.295], [1.731, 1.873, 8.302], [7.177, 0.349, 6.758], [10.095, 6.441, 4.525]], "Si": [[4.961, 5.101, 2.038], [3.414, 9.834, 5.684], [10.229, 8.198, 4.592], [4.771, 3.349, 10.129], [2.012, 2.081, 2.682], [8.579, 10.082, 9.435], [9.548, 5.808, 0.195], [3.067, 1.317, 9.114], [3.063, 6.375, 3.833], [6.674, 1.38, 0.34]], "Sn": [[5.586, 8.113, 2.461], [5.355, 1.508, 6.529], [8.929, 6.182, 2.866], [8.668, 1.637, 6.785], [1.987, 9.308, 2.716], [0.2, 3.272, 8.874], [4.737, 0.62, 3.016], [1.105, 6.733, 9.054], [4.509, 7.41, 7.445], [8.371, 7.2, 7.31], [10.082, 0.817, 4.085]]}}, "structure_relaxed_by_dft": {"cubic_cell_side_angstrom": 10.709, "positions_angstrom": {"In": [[1.803, 5.112, 1.01], [1.713, 1.977, 6.119], [0.492, 9.686, 7.206], [0.751, 5.887, 5.985], [3.324, 4.448, 7.129], [0.634, 0.167, 0.269], [8.629, 9.723, 1.952], [3.06, 8.74, 10.448], [7.042, 9.573, 5.3], [7.262, 2.89, 3.52], [6.245, 6.057, 5.005], [9.657, 2.928, 1.268], [6.731, 7.449, 10.296], [6.815, 4.487, 7.87]], "O": [[9.581, 8.134, 2.973], [8.947, 8.547, 5.742], [7.955, 8.67, 8.837], [0.687, 8.097, 5.808], [4.801, 4.047, 0.858], [10.529, 5.678, 1.533], [4.832, 8.031, 9.299], [3.216, 10.2, 4.077], [9.48, 9.805, 0.044], [7.41, 0.371, 9.993], [9.42, 4.306, 10.311], [0.361, 9.695, 4.007], [3.718, 2.684, 6.115], [1.938, 0.602, 1.975], [9.535, 0.001, 8.274], [5.422, 0.761, 1.146], [3.886, 9.039, 1.74], [7.859, 5.535, 6.233], [4.415, 1.105, 8.265], [1.13, 3.937, 6.902], [3.588, 2.262, 2.98], [9.986, 0.929, 2.079], [3.431, 8.271, 6.052], [8.159, 6.318, 0.91], [3.366, 5.325, 2.531], [6.393, 7.885, 6.51], [10.109, 7.011, 10.024], [1.457, 8.677, 8.742], [6.784, 2.855, 6.729], [1.139, 1.965, 4.086], [8.829, 2.284, 4.827], [4.89, 10.366, 5.986], [5.845, 9.711, 3.57], [6.891, 8.848, 1.114], [6.185, 2.563, 10.016], [10.584, 1.958, 10.33], [1.947, 7.396, 3.342], [2.58, 0.036, 9.951], [7.193, 7.142, 3.527], [9.179, 3.127, 7.908], [5.861, 1.624, 4.366], [5.066, 5.593, 6.662], [1.219, 8.995, 0.939], [7.402, 6.148, 8.847], [5.417, 6.473, 1.289], [2.452, 6.736, 10.622], [2.666, 6.338, 7.727], [10.264, 6.389, 7.608], [8.352, 10.483, 3.875], [2.577, 5.445, 5.054], [10.492, 0.809, 6.118], [1.265, 3.245, 1.809], [4.559, 7.025, 3.967], [7.631, 2.059, 1.478], [1.324, 4.697, 9.628], [2.267, 10.635, 6.471], [8.738, 4.181, 2.81], [4.794, 4.302, 8.816], [3.394, 2.51, 10.187], [5.864, 4.588, 3.305], [1.725, 1.871, 8.298], [7.177, 0.345, 6.761], [10.096, 6.445, 4.516]], "Si": [[4.96, 5.09, 2.041], [3.413, 9.822, 5.679], [10.226, 8.204, 4.591], [4.768, 3.35, 10.12], [2.016, 2.079, 2.672], [8.573, 10.075, 9.426], [9.539, 5.82, 0.185], [3.066, 1.315, 9.106], [3.065, 6.367, 3.836], [6.674, 1.384, 0.332]], "Sn": [[5.582, 8.108, 2.468], [5.35, 1.508, 6.511], [8.924, 6.191, 2.863], [8.66, 1.638, 6.773], [1.978, 9.299, 2.71], [0.193, 3.28, 8.861], [4.74, 0.615, 3.013], [1.114, 6.733, 9.05], [4.513, 7.401, 7.44], [8.372, 7.197, 7.319], [10.079, 0.822, 4.079]]}}, "run_times": ["r²SCAN response to a field in our DFT code, 4 runs (98 to 101 atoms): 27 to 31 s each on one H100."]}